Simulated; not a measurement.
{"subject": "A step of wet etching: the Si–Si bond of SiH(OH)–SiH₂ in the ring SiH(OH)(SiH₂)₃, attacked in water by water, with 3 further water molecules", "context": "The cluster is a free molecule that stands for one site of amorphous silicon, with no lattice to hold it. The etchant is met in rinses and every aqueous bath. Clusters and etchants are crossed systematically, so this needn't be a workable etch, and one step's rate isn't a film's etch rate.", "cluster_smiles": "O[SiH:1]1[SiH2][SiH2][SiH2:2]1", "etchant_smiles": "[OH2:3]", "numbered_atoms": "1 is the centre, 2 leaves it, and 3 or an atom like it attacks. Protons on N, O, S and halogens are free to move, so the names are of the starting forms.", "total_charge": 0, "method": {"search": "A learned potential (OrbMol-v2), with a correction for the solvent that we fitted to DFT, searched at random for the complexes, intermediates and saddles, with protons passing directly or by way of the other molecules. It kept only paths on which the named etchant breaks the named bond, though a water may bind the centre too, and which leave the cluster's other bonds whole. So an attack by another of the molecules, on another bond or on a capping group may be faster. Most of that search ran on a quicker network that we taught to copy the potential, which then refined the lowest. All structures are closed shells, so no path by way of radicals, or of the solid's own electrons and holes, was searched.", "structures_and_vibrations": "B3LYP-D4 in PySCF, in a C-PCM continuum of water with SMD's radii (but at least 2 Å for metals), then converged the lowest candidates, followed each saddle downhill to both its ends by relaxations in short steps, and gave the vibrations, by differences of its forces. Its basis is def2-SVP on H to F, and def2-TZVP on heavier atoms without the main groups' f functions, with diffuse functions on N, chalcogens and halogens. Every structure, vibration and energy here is from DFT or beyond. ", "energies": "Final energies are single points by PySCF, in the def2-TZVPD basis with density fitting, in SMD's continuum of water at 25 °C, with SMD18's radii for Br and I and at least 2 Å for each metal. Elements past Kr have def2's scalar-relativistic core potentials, and there is no other relativity, no spin–orbit coupling and no counterpoise correction. The second continuum is C-PCM, with 1.2 times the van der Waals radii (1.32 Å for H, and at least 2.4 Å for metals) and no surface tensions. The values in a vacuum are on the same structures. There most ions with two or more negative charges don't bind their last electrons, which only the basis holds in. CCSD(T) is a composite estimate of its basis limit in a vacuum, with ωB97M-V's solvation energy added: Hartree–Fock in quadruple zeta, MP2's correlation extrapolated from triple and quadruple zeta (both by PySCF), and Psi4's DLPNO-CCSD(T) less its local MP2 in triple zeta, with its normal cut-offs, but for a tight one on pairs and looser ones on triples. The bases are jun-cc-pV(n+d)Z for H, B to F and Al to Cl, cc-pwCVnZ for the d block, and aug-cc-pwCVnZ less its highest diffuse shell for the heavier p block, with core potentials from Cu on. The d block's outer cores and the heavier p block's d shells are correlated, and other cores are frozen. On 14 small reactions of ours, the local approximation was 0.014 eV (0.6% of their mean size) from canonical CCSD(T) on average, and at most 0.04 eV (3%), and bound every complex a little too weakly.", "charges_and_bond_orders": "Charges, Wiberg's bond orders (both in intrinsic atomic orbitals) and frontier levels are ωB97M-V's in SMD. Atoms are numbered by their lines in that point's own structure, and angles are in degrees.", "free_energies": "A free energy adds to each method's energy the zero-point and thermal terms of a rigid rotor and harmonic oscillator, with Grimme's free-rotor entropy for soft modes, at 1 mol/L. Each state is the lowest arrangement that was found for it, with no symmetry number or entropy of conformers, so values are for one bond. Changes of conformer and of hydrogen bonds, the moves of protons away from an intermediate's centre or within the reactants' and products' complexes, and a metal's uptake of water are all taken to be fast.", "barriers_and_rates": "The barrier is the largest rise in free energy along the path, from the separate reactants, their complex, or any intermediate that is reached before that rise's top. B3LYP-D4, with estimated thermal terms, judges which minima off the path are so reached. But where such a minimum seemed deep enough to raise the barrier, and its way in lay within about 30 kJ/mol of that top, ωB97M-V at 25 °C settles it for all methods. Every method's barrier is along the path that is lowest by ωB97M-V, which needn't be its own lowest. Rates are Eyring's, with no tunnelling or recrossing. The continuum is that of pure water at 25 °C at every temperature, which is a rough stand-in for a hot or concentrated bath, and its own entropy is counted in the energy. Bringing molecules together costs a gas's entropy here, so a barrier from the separate reactants probably grows too fast with temperature, by roughly 15 kJ/mol in 100 K, and these rates give no reliable activation energy."}, "known_errors": "These calculations missed their check against measurements, in every method. On 31 measured rates of molecules in water, ωB97M-V's barriers are 13 kJ/mol (17%) off on average, which is over a hundredfold in rate. It orders 49 of 53 clearly different pairs of molecules' rates rightly, but its differences are about as far off as the measured ones are large. Against 19 etch rates of Si, Ge and their compounds, each taken as one site's barrier, it's 27 kJ/mol (30%) off, and orders only 16 of 21 clear pairs rightly, so it doesn't predict selectivities. Its 22 activation energies are 30 kJ/mol (51%) too low on average. No molecule tested an oxidation, fluoride's attack on Si, or any bond of Si or Ge but Si–O, and nothing tested HfO₂, ZrO₂, a low-k film or any III–V compound but AlN. For Si–Si and Si–H bonds, ωB97M-V's barriers are 4 kJ/mol (5%) off on average against five etch rates of silicon, in baths with no oxidant. In our own tests, three new searches in place of the one, with an earlier and less thorough way of following them up, moved 102 barriers by 4 kJ/mol (6%) on average, 13 of them by over 10, and by at most 26. Converging and vibrating the structures again in a triple-zeta basis on every atom moved 21 smaller cases' barriers by 1.2 kJ/mol (1.4%) on average, and by at most 4. The forces leave out the grid's response. Adding it, on a finer grid, moved 34 structures' free energies by 0.3 kJ/mol on average (0.4% of a typical barrier), and by at most 3.", "separate_reactants": {"about": "The zero of every level is the cluster alone at 1 mol/L, and the etchant together with its waters at 13.8 mol/L, which is pure water's 55.3 shared among such clusters, each in the continuum.", "cluster": {"centre": "Si2", "centre's_charge": 0.72, "centre's_neighbours": [{"atoms": "Si2–Si5", "group": "SiH₂(Si), which leaves", "length_ang": 2.368, "bond_order": 0.94, "charge": 0.16}, {"atoms": "Si2–O1", "group": "OH", "length_ang": 1.668, "bond_order": 0.75, "charge": -0.9, "hydrogen_bonds_accepted": 0, "angle_from_the_leaving_atom": 122}, {"atoms": "Si2–Si3", "group": "SiH₂(Si)", "length_ang": 2.367, "bond_order": 0.95, "charge": 0.16, "angle_from_the_leaving_atom": 88}, {"atoms": "Si2–H7", "group": "H", "length_ang": 1.486, "bond_order": 0.93, "charge": -0.14, "angle_from_the_leaving_atom": 110}], "highest_filled_eV": -8.789, "lowest_empty_eV": 0.401}, "etchant_with_its_waters": {"molecules": "4 H₂O", "highest_filled_eV": -11.552}}, "mechanism": "direct: no adduct of the new group was found to lie on the path", "lowest_path_found": [{"point": "the reactants' complex", "molecules": "Si₄H₈O + 4 H₂O", "free_energy_at_25_C_kJ_per_mol": {"ωB97M-V": 16.9, "PBE0-D3(BJ)": 12.0, "r²SCAN-D4": 12.4, "LC-ωPBE-D3(BJ)": 15.9, "CCSD(T)": 18.3, "ωB97M-V in C-PCM": 17.1}, "energy_without_thermal_terms_by_ωB97M-V_kJ_per_mol": -29.2, "centre": "Si2", "centre's_charge": 0.7, "centre's_neighbours": [{"atoms": "Si2–Si5", "group": "SiH₂(Si), which leaves", "length_ang": 2.368, "bond_order": 0.94, "charge": 0.16}, {"atoms": "Si2–O1", "group": "OH", "length_ang": 1.661, "bond_order": 0.76, "charge": -0.89, "hydrogen_bonds_accepted": 1, "angle_from_the_leaving_atom": 122}, {"atoms": "Si2–Si3", "group": "SiH₂(Si)", "length_ang": 2.365, "bond_order": 0.95, "charge": 0.17, "angle_from_the_leaving_atom": 88}, {"atoms": "Si2–H11", "group": "H", "length_ang": 1.488, "bond_order": 0.93, "charge": -0.14, "angle_from_the_leaving_atom": 109}]}, {"point": "saddle 1", "what": "Between the two ends of its descents, Si2–O6 forms, Si2–Si5 breaks and H20 moves from O6 to O7.", "unstable_mode_per_cm": "89i", "that_mode_mostly_changes": ["Si2–Si5"], "free_energy_at_25_C_kJ_per_mol": {"ωB97M-V": 63.0, "PBE0-D3(BJ)": 64.8, "r²SCAN-D4": 61.7, "LC-ωPBE-D3(BJ)": 76.4, "CCSD(T)": 75.3, "ωB97M-V in C-PCM": 67.8}, "energy_without_thermal_terms_by_ωB97M-V_kJ_per_mol": 20.7, "centre": "Si2", "centre's_charge": 1.09, "centre's_neighbours": [{"atoms": "Si2–Si5", "group": "SiH₂(Si), which leaves", "length_ang": 3.221, "bond_order": 0.24, "charge": -0.31}, {"atoms": "Si2–O1", "group": "OH", "length_ang": 1.676, "bond_order": 0.7, "charge": -0.88, "hydrogen_bonds_accepted": 1, "angle_from_the_leaving_atom": 84}, {"atoms": "Si2–Si3", "group": "SiH₂(Si)", "length_ang": 2.347, "bond_order": 0.95, "charge": 0.15, "angle_from_the_leaving_atom": 73}, {"atoms": "Si2–O6", "group": "OH₂", "length_ang": 1.762, "bond_order": 0.56, "charge": -0.73, "hydrogen_bonds_accepted": 0, "angle_from_the_leaving_atom": 178}, {"atoms": "Si2–H11", "group": "H", "length_ang": 1.477, "bond_order": 0.89, "charge": -0.17, "angle_from_the_leaving_atom": 83}], "other_changing_bonds": [{"atoms": "O6–H20", "length_ang": 1.054, "bond_order": 0.6}, {"atoms": "O7–H20", "length_ang": 1.453, "bond_order": 0.23}]}, {"point": "intermediate 1", "what": "an intermediate with the bond broken and a new group on the centre", "molecules": "Si₄H₉O₂⁻ + H₃O⁺ + 2 H₂O", "free_energy_at_25_C_kJ_per_mol": {"ωB97M-V": 25.5, "PBE0-D3(BJ)": 21.8, "r²SCAN-D4": 15.1, "LC-ωPBE-D3(BJ)": 33.5, "CCSD(T)": 37.5, "ωB97M-V in C-PCM": 34.4}, "energy_without_thermal_terms_by_ωB97M-V_kJ_per_mol": -24.9, "centre": "Si2", "centre's_charge": 1.2, "centre's_neighbours": [{"atoms": "Si2–Si5", "group": "SiH₂(Si), which leaves", "length_ang": 4.178, "bond_order": 0, "charge": -0.31}, {"atoms": "Si2–O1", "group": "OH", "length_ang": 1.667, "bond_order": 0.74, "charge": -0.87, "hydrogen_bonds_accepted": 1, "angle_from_the_leaving_atom": 53}, {"atoms": "Si2–Si3", "group": "SiH₂(Si)", "length_ang": 2.344, "bond_order": 0.95, "charge": 0.14, "angle_from_the_leaving_atom": 64}, {"atoms": "Si2–O6", "group": "OH", "length_ang": 1.673, "bond_order": 0.72, "charge": -0.88, "hydrogen_bonds_accepted": 1, "angle_from_the_leaving_atom": 102}, {"atoms": "Si2–H11", "group": "H", "length_ang": 1.483, "bond_order": 0.89, "charge": -0.17, "angle_from_the_leaving_atom": 148}]}, {"point": "saddle 2", "what": "Between the two ends of its descents, H18 moves from O8 to O9 and H25 moves from O9 to Si5.", "unstable_mode_per_cm": "486i", "that_mode_mostly_changes": ["O9–H18", "O8–H18"], "free_energy_at_25_C_kJ_per_mol": {"ωB97M-V": 27.1, "PBE0-D3(BJ)": 22.1, "r²SCAN-D4": 14.4, "LC-ωPBE-D3(BJ)": 33.5, "CCSD(T)": 41.4, "ωB97M-V in C-PCM": 38.5}, "energy_without_thermal_terms_by_ωB97M-V_kJ_per_mol": -11.6, "centre": "Si2", "centre's_charge": 1.22, "centre's_neighbours": [{"atoms": "Si2–Si5", "group": "SiH₂(Si), which leaves", "length_ang": 4.113, "bond_order": 0, "charge": -0.32}, {"atoms": "Si2–O1", "group": "OH", "length_ang": 1.669, "bond_order": 0.71, "charge": -0.89, "hydrogen_bonds_accepted": 1, "angle_from_the_leaving_atom": 95}, {"atoms": "Si2–Si3", "group": "SiH₂(Si)", "length_ang": 2.351, "bond_order": 0.93, "charge": 0.1, "angle_from_the_leaving_atom": 66}, {"atoms": "Si2–O6", "group": "OH", "length_ang": 1.659, "bond_order": 0.76, "charge": -0.9, "hydrogen_bonds_accepted": 0, "angle_from_the_leaving_atom": 55}, {"atoms": "Si2–H11", "group": "H", "length_ang": 1.483, "bond_order": 0.88, "charge": -0.18, "angle_from_the_leaving_atom": 153}], "other_changing_bonds": [{"atoms": "Si5–H25", "length_ang": 2.258, "bond_order": 0.2}, {"atoms": "O8–H18", "length_ang": 1.189, "bond_order": 0.44}, {"atoms": "O9–H18", "length_ang": 1.229, "bond_order": 0.4}, {"atoms": "O9–H25", "length_ang": 1.028, "bond_order": 0.67}]}, {"point": "the products' complex", "molecules": "Si₄H₁₀O₂ + 3 H₂O", "free_energy_at_25_C_kJ_per_mol": {"ωB97M-V": -127.8, "PBE0-D3(BJ)": -110.9, "r²SCAN-D4": -123.0, "LC-ωPBE-D3(BJ)": -122.9, "CCSD(T)": -122.9, "ωB97M-V in C-PCM": -124.5}, "energy_without_thermal_terms_by_ωB97M-V_kJ_per_mol": -170.2, "centre": "Si2", "centre's_charge": 1.25, "centre's_neighbours": [{"atoms": "Si2–Si5", "group": "SiH₃(Si), which leaves", "length_ang": 4.508, "bond_order": 0, "charge": 0.39}, {"atoms": "Si2–O1", "group": "OH", "length_ang": 1.649, "bond_order": 0.78, "charge": -0.94, "hydrogen_bonds_accepted": 0}, {"atoms": "Si2–Si3", "group": "SiH₂(Si)", "length_ang": 2.357, "bond_order": 0.91, "charge": 0.1}, {"atoms": "Si2–O9", "group": "OH", "length_ang": 1.648, "bond_order": 0.77, "charge": -0.94, "hydrogen_bonds_accepted": 0}, {"atoms": "Si2–H11", "group": "H", "length_ang": 1.482, "bond_order": 0.89, "charge": -0.19}]}], "barrier": {"at_25_C_kJ_per_mol": {"ωB97M-V": 63.0, "LC-ωPBE-D3(BJ)": 76.4, "CCSD(T)": 75.3, "ωB97M-V in C-PCM": 67.8}, "range_over_the_methods_kJ_per_mol": 14.7, "that_range_as_percent_of_ωB97M-V's_barrier": 23, "by_ωB97M-V_it_runs": "from the separate reactants to saddle 1", "its_parts_by_ωB97M-V_kJ_per_mol": {"energy_in_a_vacuum": 65.7, "the_continuum": -45.0, "zero_point_energy": 0.8, "thermal_enthalpy": 0.2, "minus_T_times_entropy": 41.3}, "the_same_rise_by_the_structures'_B3LYP-D4_kJ_per_mol": 72.4}, "rates": [{"celsius": 25, "barrier_by_ωB97M-V_kJ_per_mol": 63.0, "log10_of_the_rate_per_second_in_pure_water": {"ωB97M-V": 1.8, "PBE0-D3(BJ)": 1.4, "r²SCAN-D4": 2.0, "LC-ωPBE-D3(BJ)": -0.6, "CCSD(T)": -0.4, "ωB97M-V in C-PCM": 0.9}}, {"celsius": 80, "barrier_by_ωB97M-V_kJ_per_mol": 71.6, "log10_of_the_rate_per_second_in_pure_water": {"ωB97M-V": 2.3, "PBE0-D3(BJ)": 2.0, "r²SCAN-D4": 2.5, "LC-ωPBE-D3(BJ)": 0.3, "CCSD(T)": 0.4, "ωB97M-V in C-PCM": 1.6}}, {"celsius": 160, "barrier_by_ωB97M-V_kJ_per_mol": 84.5, "log10_of_the_rate_per_second_in_pure_water": {"ωB97M-V": 2.8, "PBE0-D3(BJ)": 2.5, "r²SCAN-D4": 2.9, "LC-ωPBE-D3(BJ)": 1.2, "CCSD(T)": 1.3, "ωB97M-V in C-PCM": 2.2}}], "net_reaction": {"about": "That bond's reaction with the neutral reagent, between separate molecules in the continuum with no explicit water, each at 1 mol/L but for water, which is pure. Against eight measured equilibria, ωB97M-V's net reactions are 28 kJ/mol (109%) too favourable for the four in which HF replaces a borate's OH, and 6 (47%) off on average for the rest.", "smiles": "O + O[SiH]1[SiH2][SiH2][SiH2]1 >> O[SiH](O)[SiH2][SiH2][SiH3]", "free_energy_at_25_C_kJ_per_mol": {"ωB97M-V": -128.5, "PBE0-D3(BJ)": -109.8, "r²SCAN-D4": -122.5, "LC-ωPBE-D3(BJ)": -122.1, "CCSD(T)": -123.1, "ωB97M-V in C-PCM": -130.6}, "energy_without_thermal_terms_by_ωB97M-V_kJ_per_mol": -152.3}, "other_saddles_or_held_points": {"about": "These are the structures' own B3LYP-D4 energies, with no thermal terms, above the reactants' complex. None is on the paths above.", "list": [{"between": ["the reactants' complex", "an intermediate with the bond broken and a new group on the centre"], "is_a_saddle": true, "energy_kJ_per_mol": 67.7, "changing_bonds_ang": ["Si–Si 3.19"]}]}, "starts_in_the_search": 8519, "series": ["SiH(OH) in a ring of SiH₂, in which what changes is the ring's size", "SiH(OH)–SiH₂ in the ring SiH(OH)(SiH₂)₃ with each etchant"], "structures_ang": {"the separate cluster": ["O -2.357 -1.635 0.413", "Si -1.235 -0.634 -0.308", "Si 1.055 -1.220 -0.429", "Si 1.514 1.101 -0.388", "Si -0.582 1.422 0.666", "H -2.179 -1.935 1.318", "H -1.766 -0.391 -1.676", "H 1.549 -2.042 -1.565", "H 1.513 -1.834 0.849", "H 2.722 1.540 0.358", "H 1.542 1.685 -1.756", "H -0.415 1.286 2.140", "H -1.359 2.657 0.380"], "the reactants' complex": ["O -1.115 1.343 -0.683", "Si 0.544 1.382 -0.763", "Si 1.835 2.515 0.863", "Si 3.547 0.949 0.390", "Si 1.863 -0.540 -0.352", "O -1.450 -2.081 1.591", "O -1.370 -2.651 -1.075", "O -2.359 -0.449 -2.371", "O -2.131 0.545 1.617", "H -1.511 1.073 0.201", "H 0.881 1.908 -2.113", "H 1.304 2.257 2.231", "H 2.109 3.969 0.718", "H 4.423 1.408 -0.720", "H 4.393 0.507 1.529", "H 2.164 -1.488 -1.458", "H 1.360 -1.307 0.820", "H -1.417 -2.314 0.627", "H -0.532 -2.164 1.894", "H -1.773 -1.895 -1.573", "H -1.898 -3.426 -1.317", "H -1.980 0.259 -1.799", "H -3.320 -0.350 -2.292", "H -1.692 0.968 2.370", "H -1.874 -0.415 1.667"], "saddle 1": ["O 1.206 0.956 0.039", "Si -0.307 0.411 -0.433", "Si -0.620 -1.883 -0.817", "Si -0.596 -1.831 -3.155", "Si 1.204 -0.298 -3.188", "O -1.137 0.730 1.088", "O -0.382 -0.600 3.072", "O -1.581 3.136 1.823", "O 2.188 -0.197 2.390", "H 1.956 0.272 1.556", "H -1.044 1.357 -1.295", "H -1.771 -2.418 -0.031", "H 0.614 -2.545 -0.301", "H -1.893 -1.202 -3.557", "H -0.595 -3.197 -3.767", "H 1.205 0.219 -4.614", "H 2.348 -1.292 -3.280", "H -2.283 3.553 1.297", "H -1.313 1.704 1.374", "H -0.875 0.160 1.935", "H 1.833 0.883 -0.705", "H -0.606 -1.541 2.990", "H -0.802 3.704 1.699", "H 2.645 0.463 2.935", "H 0.605 -0.540 2.945"], "intermediate 1": ["O -0.200 0.554 1.776", "Si -0.442 -1.094 1.693", "Si -2.231 -1.604 0.265", "Si -1.951 -0.465 -1.776", "Si -1.297 1.743 -1.254", "O 0.904 -1.857 1.058", "O 2.027 -1.020 -1.309", "O 1.885 1.477 -0.779", "O 2.399 1.527 1.749", "H -0.345 1.063 0.943", "H -0.565 -1.508 3.111", "H -2.328 -3.088 0.151", "H -3.467 -1.131 0.954", "H -0.858 -1.196 -2.492", "H -3.184 -0.725 -2.589", "H -1.485 2.442 -2.583", "H -2.548 2.205 -0.537", "H 2.500 2.410 2.139", "H 1.667 -2.006 1.640", "H 1.979 0.477 -1.029", "H 1.607 -1.409 -0.504", "H 0.859 1.662 -0.821", "H 2.147 1.557 0.210", "H 1.506 1.216 2.022", "H 1.420 -1.230 -2.038"], "saddle 2": ["O 0.893 -1.722 0.459", "Si 1.058 -1.279 -1.141", "Si 2.053 0.846 -1.285", "Si 0.583 2.361 -0.242", "Si -1.615 1.839 -0.938", "O -0.449 -1.266 -1.833", "O 2.025 -0.251 2.365", "O -1.478 -2.273 1.419", "O -3.077 -0.788 0.379", "H 1.345 -1.175 1.164", "H 1.753 -2.381 -1.851", "H 2.199 1.165 -2.735", "H 3.425 0.810 -0.701", "H 1.125 3.743 -0.455", "H 0.754 2.120 1.228", "H -2.366 3.030 -0.373", "H -1.494 2.295 -2.380", "H -2.255 -1.535 0.905", "H -1.041 -0.530 -1.554", "H 2.991 -0.202 2.282", "H 1.723 0.667 2.260", "H -0.550 -2.079 1.066", "H -1.458 -2.105 2.377", "H -3.546 -1.275 -0.321", "H -2.596 -0.013 -0.095"], "the products' complex": ["O -1.143 2.866 -0.073", "Si -0.280 1.811 -1.000", "Si 1.448 0.800 0.244", "Si 2.796 -0.519 -1.154", "Si 1.512 -2.115 -2.302", "O -1.835 2.085 2.402", "O -1.661 -0.683 2.441", "O -1.950 -1.459 -0.207", "O -1.210 0.643 -1.699", "H -1.396 2.585 0.849", "H 0.244 2.620 -2.125", "H 0.884 -0.078 1.307", "H 2.284 1.836 0.916", "H 3.847 -1.219 -0.362", "H 3.486 0.347 -2.151", "H 0.647 -1.458 -3.314", "H 2.382 -3.101 -2.998", "H -1.848 -1.227 0.746", "H -1.211 2.419 3.065", "H -0.773 -0.936 2.743", "H -2.270 -1.117 3.061", "H -1.343 -2.202 -0.349", "H -1.770 1.103 2.463", "H -1.481 -0.143 -1.151", "H 0.641 -2.858 -1.352"]}, "run_times": ["search by a learned potential (OrbMol-v2) plus a model of solvation (25 atoms): 712 s on 32 vCPUs (AMD EPYC).", "convergence of saddles, with the descents to their ends, by B3LYP-D4 in C-PCM water, in PySCF, 8 runs (25 atoms): 452 to 1,061 s each on 8 vCPUs (AMD EPYC).", "relaxation of the lowest candidates by B3LYP-D4 in C-PCM water, in PySCF, 3 runs (25 atoms): 311 to 787 s each on 8 vCPUs (AMD EPYC).", "vibrations by B3LYP-D4 in C-PCM water, in PySCF, 7 runs (13 to 25 atoms): 102 to 1,209 s each on 16 vCPUs (AMD EPYC, Intel Xeon).", "def2-TZVPD single points in PySCF, in four functionals in SMD water, and in ωB97M-V also in C-PCM and a vacuum, 12 runs (3 to 25 atoms): 18 to 974 s each on 4 vCPUs (AMD EPYC, Intel Xeon).", "search by a learned potential (OrbMol-v2) plus a model of solvation, 3 runs (12 to 16 atoms): 25 to 287 s each on 16 vCPUs (AMD EPYC).", "relaxation of the lowest candidates by B3LYP-D4 in C-PCM water, in PySCF, 4 runs (3 to 16 atoms): 17 to 299 s each on 4 vCPUs (AMD EPYC).", "vibrations by B3LYP-D4 in C-PCM water, in PySCF, 2 runs (3 to 12 atoms): 7 to 235 s each on 4 vCPUs (AMD EPYC, Intel Xeon).", "search by a learned potential (OrbMol-v2) plus a model of solvation (3 atoms): 10 s on 4 vCPUs (AMD EPYC)."]}